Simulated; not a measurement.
{"formula": "Pa2SnS6", "space_group": "C2/c", "property": "spin–orbit splittings at the band edges", "method": {"name": "r²SCAN with spin–orbit coupling", "program": "dft", "known_error": "In our tests on 11 semiconductors with no atom heavier than tellurium, r²SCAN's split-off energies were typically 5% under the measured ones (in Carrier and Wei, arXiv:cond-mat/0403409), while its gaps are usually too narrow, and its spin splittings have had only one test against measurement (Sakano et al., arXiv:1205.3005)."}, "notes": ["The bands, and so the gap, were made self-consistent with spin–orbit coupling, with no atom moved.", "The crystal has an inversion, which with time reversal keeps every level twofold, so no band's spins are split.", "Coordinates of k are in the reciprocal axes of the conventional cell.", "The remaining notes are on the crystal's structure and ground state.", "Few compounds of Pa have been made, so a missing competing phase is likelier than usual.", "The gap in r²SCAN+rVV10 is typically 20 to 30% too narrow, by our tests.", "With spin–orbit coupling a gap in r²SCAN+rVV10 is usually too narrow, so it needn't be nearer the real one than the gap without."], "caution": "The crystal's structure or ground state is in some doubt; see the notes after the results.", "structure": {"cell": {"a": 13.001, "b": 12.066, "c": 6.836, "beta": 108.73}, "sites": [["Pa", "8f", 0.2292, 0.0866, 0.4553], ["Sn", "4e", 0, 0.6149, 0.25], ["S", "8f", 0.1324, 0.4522, 0.1569], ["S", "8f", 0.1279, 0.0762, 0.063], ["S", "8f", 0.1364, 0.2547, 0.5718]], "relaxed_in": "r²SCAN+rVV10", "starting_structure": "a calculated one from the Alexandria database"}, "values": {"r²SCAN_gap_without_the_coupling_eV": 1.53, "r²SCAN_gap_with_the_coupling_eV": 1.38, "valence_top_at": "Γ", "conduction_bottom_at": "near k = (0.5, 0, 0.08)", "valence_spin_splitting_meV": 0, "valence_spin_splitting_coefficient_α_eV_Å": 0, "conduction_spin_splitting_meV": 0, "conduction_spin_splitting_coefficient_α_eV_Å": 0}, "ground_state": {"method": "r²SCAN+rVV10", "program": "dft", "energy_above_hull_meV_per_atom": 89, "magnetic_order": "none"}, "notes_on_the_results": {"notes": ["Without the coupling, neither edge is a threefold level that lies clear of the other bands, so no split-off energy is given.", "The remaining notes are on the crystal's structure and ground state.", "The crystal's relaxation moved far from the starting structure."]}, "run_times": {"this_property": ["r²SCAN single point (18 atoms, 24 k-points): 21 s on 4 vCPUs (Intel Xeon).", "r²SCAN single point (18 atoms, 81 k-points): 15 s on 16 vCPUs (Intel Xeon).", "r²SCAN single point with band energies, 2 runs (18 atoms, 24 k-points): 11 s (bands at 28 k-points) and 29 s (bands at 68 k-points) on 16 vCPUs (Intel Xeon).", "r²SCAN single point with band energies (18 atoms, 24 k-points, bands at 15 k-points): 34 s on 4 vCPUs (Intel Xeon).", "r²SCAN+SOC single point with band energies (18 atoms, 24 k-points, with a search for the band edges over many further k-points): 31 s on 16 vCPUs (Intel Xeon).", "Together these used 27 vCPU-minutes."]}}